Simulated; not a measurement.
{"formula": "Zr4GeC2", "space_group": "Cmcm", "property": "plasma frequency and Fermi velocity", "method": {"name": "r²SCAN", "program": "The DFT code and BoltzTraP2 26.3.1", "known_error": "In our tests on 28 metals, its plasma frequencies missed the measured ones by 13% in the median and were mostly too high, most of all in the magnets Fe and FeSn, at 1.7 and 2.6 times the measured."}, "notes": ["BoltzTraP2 interpolated the bands from 420 irreducible k-points. The sums over the Fermi surface are at 300 K, without spin–orbit coupling. The plasma frequency is Drude's, unscreened. All electrons are taken to have one mean free path λ, which isn't calculated. Correlations that make electrons heavier are left out."], "structure": {"cell": {"a": 3.461, "b": 11.269, "c": 11.752}, "sites": [["Zr", "4a", 0, 0, 0], ["Zr", "4c", 0, 0.4264, 0.25], ["Zr", "8f", 0, 0.2636, 0.6079], ["Ge", "4c", 0, 0.1084, 0.25], ["C", "8f", 0, 0.3638, 0.0612]], "relaxed_in": "r²SCAN", "starting_structure": "a calculated one from the Alexandria database"}, "values": {"plasma_frequency_eV": 3.22, "rms_fermi_velocity_1e5_m_per_s": 3.85, "resistivity_times_mean_free_path_1e-16_ohm_m2": 19.2, "lowest_plasma_frequency_eV": 2.77, "highest_plasma_frequency_eV": 3.78, "resistivity_times_mean_free_path_along_best_axis_1e-16_ohm_m2": 14.1, "resistivity_times_mean_free_path_along_worst_axis_1e-16_ohm_m2": 25.9}, "ground_state": {"method": "r²SCAN", "program": "dft", "energy_above_hull_meV_per_atom": 40, "magnetic_order": "none"}, "notes_on_the_results": {"notes": ["The plasma frequency is 3.78 eV along a, 3.02 along b and 2.77 along c, with a root mean square of 3.22. On their own k-mesh, these sums have 0.44 states per eV and atom at the Fermi level.", "The resistivity times λ is 14.1 × 10⁻¹⁶ Ω m² along a, 21.2 along b and 25.9 along c, with a harmonic mean of 19.2."]}, "run_times": {"this_property": ["r²SCAN single point with band energies, 5 runs (14 atoms, 192 k-points): from 12 s (bands at 68 k-points) to 28 s (bands at 320 k-points) on 16 vCPUs (AMD EPYC), summing to 1.7 min.", "BoltzTraP2, band interpolation and Boltzmann transport, 3 runs (14 atoms, 7 bands): from 3 s (68 irreducible k-points) to 4 s (420 irreducible k-points) on 4 vCPUs (AMD EPYC), summing to 10 s.", "Together these used 27 vCPU-minutes."]}}